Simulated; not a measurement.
{"what": "The least recoil energy that knocks Si off a surface, as in sputtering and in the ion step of plasma atomic layer etching", "surface": "α-cristobalite SiO₂(101) with 4.9 F per nm²", "kick": "It's given to the Si atom, along the outward normal.", "series": "Other records change the material, its ending, the modifier, its coverage, the kicked atoms or the angle.", "method": "Born–Oppenheimer molecular dynamics in plane-wave PAW DFT, with r²SCAN in VASP, a cutoff of 400 eV and no dipole correction. It has Γ alone, Gaussian smearing of 0.08 eV, whose free energy it follows, and the PAW files F, H, O and Si.", "search": "The kicked atoms are given one common velocity, and the rest start still, at 0 K. Velocity Verlet moves them on VASP's forces, with no thermostat and a time step that keeps each move under about 0.1 Å. As bonds stretch, the electrons are solved again from spin-polarised starts, and a lower state is taken. A trial near the threshold then goes back to about where that state became the lower. The energy that it still gains is added to the outward motion of the kicked atoms and their ligands. A trial ends once the leading atom has turned back, or has come clear, with whatever it carries, by 2.5 Å more than the covalent radii's sum and at least 4 Å, or by 0.8 Å less once it's over the whole slab and pulled by under 0.2 eV/Å. One that does neither in 1.6 ps or 700 steps, or that nears the slab's next image, counts as not leaving. One that is clear counts as leaving if it has energy to spare. That is its kinetic energy along the normal, less the binding that remains and the numerical drift of the total energy, of which a hot molecule, or one with atoms that weren't kicked, is charged only its rise's share. The binding comes from the slab and the fragment calculated apart, each neutral and as it stands. Kicks are tried until one that takes it off and one that doesn't lie within 6%. That assumes that a stronger kick never does less, which can fail where the atom runs into others or can take them with it. Where that seemed likely, a weaker kick was tried too.", "limits": "This is one site and one direction, and counts only the first flight. What leaves is taken to be neutral, and the electrons stay in their lowest state that was found. Their total spin is free to change, which a real flight may be too quick for, and would then cost more. There are no vibrations, which would spread the threshold, and no spin–orbit coupling, which would lower it for a heavy open-shell atom. It isn't the ion energy at which sputtering begins, since an ion passes on only part of its energy, and that has to be turned outwards.", "check_against_measurements": "Three thresholds in r²SCAN were checked against electron-beam damage. A threshold's largest part is the energy to free an atom, which was checked by 24 elements' cohesive energies, without zero-point or spin–orbit terms. In r²SCAN those are a mean of 0.36 eV (6%) off, and the differences between elements 0.51 eV (25%), of which 94% have the right sign. The three thresholds meet the marks that were set beforehand, and those differences miss theirs, of 20%. Neither check has a surface of this sort, so it's unchecked.", "slab": "F₈H₈O₅₆Si₃₂, over 163 Å². The slab was cut from the bulk crystal, with two sheets of tetrahedra. Its lowest layers are held at the bulk's places, and their cut bonds are capped with H. Its top was annealed with the learned potential PET-MAD-S 1.6, and r²SCAN+rVV10 then chose among several forms. Its lattice is r²SCAN+rVV10's, from our DFT code. Its free atoms were relaxed in r²SCAN in VASP, to a largest force of 0.04 eV/Å.", "threshold_in_r²SCAN": {"eV": 30.9, "between_eV": [30.55, 32.23], "found": "where the spare energy vanishes, by interpolation", "the_Si_leaves_just_above_it_as": "Si", "ratio_to_the_frozen_removal_energy": 1.43}, "the_kicked_atoms": {"about": "In r²SCAN, before the kick. Bonds are judged by distance, up to 1.25 times the covalent radii's sum, but none is counted between a compound's cations, and only one for an H on a non-metal. Bader's charges scatter by about 0.1 e between like atoms.", "kicked_mass_Da": 28.1, "depth_of_the_Si_under_the_highest_atom_Å": 2.44, "bonds_to_the_rest_Å": {"Si–O": [1.61, 1.61, 1.61, 1.62]}, "in_the_way": "Going straight, a kicked Si would pass 1.25 Å from O 84. They're 1.61 Å apart at rest, and their covalent radii sum to 1.77. So it probably has to squeeze past, and the threshold may not be a measure of its bonds alone.", "Bader_charges_e": {"the_kicked_Si": 3.24, "mean_of_the_atoms_that_hold_it": {"O": -1.61}}, "the_slab's_gap_on_these_k_points_eV": 7.09}, "frozen_removal_energy": {"about": "The energy to take the kicked atoms far away with every atom frozen, theirs and the slab's, as single points on the r²SCAN structure. The slab and the free atoms are each neutral, and each the lowest that a few starting spins led to. The other methods start from r²SCAN's electronic states, and only rVV10 has long-range dispersion. Nothing relaxes, so it's more than a desorption energy.", "eV": {"r²SCAN": 21.6, "r²SCAN+rVV10": 21.75, "PBEsol": 21.97, "RPBE": 20.08, "HSE06": 21.54}, "the_methods": "agree that it costs energy", "spread_eV": 1.88, "spread_%_of_r²SCAN's": 8.7, "moments_in_r²SCAN_μB": {"free Si": 2, "the slab that is left": 4.0}}, "trials_in_r²SCAN": [{"kick_eV": 30.55, "outcome": "Si comes clear, but would fall back", "after_fs": 145, "steps_calculated": 86, "highest_rise_Å": 6.38, "kinetic_energy_along_the_normal_eV": 0.31, "binding_that_remains_eV": 0.76, "spare_eV": -0.5, "gained_by_changes_of_spin_state_eV": 0.01, "drift_of_the_total_energy_%_of_the_kick": 0.2}, {"kick_eV": 32.23, "outcome": "Si leaves", "after_fs": 79, "steps_calculated": 70, "highest_rise_Å": 5.9, "kinetic_energy_along_the_normal_eV": 2.94, "binding_that_remains_eV": 1.03, "spare_eV": 1.88, "gained_by_changes_of_spin_state_eV": 0.01, "drift_of_the_total_energy_%_of_the_kick": 0.1}], "the_slowest_flight_that_left": {"about": "In r²SCAN, after the kick of 32.23 eV. The rise, the kinetic energy and the pull are along the normal, for the centre of mass of the kicked atoms with any ligands that hung on them, less any that have broken away. Their moment is that within the PAW spheres, which hold only part of it.", "columns": ["fs", "rise_Å", "kinetic_energy_eV", "the_cell's_potential_energy_eV", "pull_back_eV_per_Å", "moment_μB"], "rows": [[3.71, 0.54, 27.66, 4.31, 13.35, 0.0], [7.8, 1.07, 22.21, 7.22, 4.57, 0.18], [11.4, 1.5, 20.15, 9.08, 6.51, 0.3], [16.03, 2.02, 16.06, 12.47, 7.77, 0.12], [21.25, 2.53, 12.62, 15.4, 6.54, 0.02], [27.21, 3.05, 9.28, 18.66, 6.21, 0.04], [34.25, 3.56, 6.62, 21.18, 4.0, 0.22], [42.48, 4.08, 5.0, 22.97, 2.43, 0.31], [50.21, 4.51, 4.11, 23.55, 1.73, 0.35], [60.47, 5.03, 3.42, 23.68, 0.91, 0.41], [71.51, 5.55, 3.08, 24.0, 0.47, 0.44]], "hardest_pull_eV_per_Å": 13.35, "at_a_rise_of_Å": 0.54, "as_Si_comes_clear": {"angle_from_the_normal_deg": 15, "kinetic_energy_of_its_sideways_motion_eV": 0.21, "kinetic_energy_of_the_slab_eV": 4.95, "largest_move_of_an_atom_of_the_slab_Å": 1.99}}, "least_energy_of_a_particle_that_could_give_the_kick": {"about": "By the kinematics of one elastic head-on collision, from the r²SCAN threshold. They hold only for one direct hit from behind the atom, as by an electron that has crossed a thin foil, and aren't thresholds for a plasma's ions.", "an_ion_eV": {"He": 70.8, "Ne": 31.8, "Ar": 31.9, "Kr": 41.1, "Xe": 53.2}, "an_electron_keV": 305.0}, "tests_of_the_method": {"The frozen removal energy in r²SCAN on a shifted 2×2 mesh": {"eV": 21.6, "difference_eV": 0.0, "difference_%": 0.0}}, "structure": {"about": "In Å, with atoms counted from 0.", "cell": [[12.857, 0.0, 0.0], [-2.052, 12.692, 0.0], [0.0, 0.0, 22.2]], "symbols": ["O", "O", "O", "O", "Si", "Si", "Si", "Si", "O", "O", "O", "O", "Si", "Si", "Si", "Si", "O", "O", "O", "O", "O", "O", "O", "O", "Si", "Si", "Si", "Si", "O", "O", "O", "O", "Si", "Si", "Si", "Si", "O", "O", "O", "O", "O", "O", "O", "O", "O", "O", "O", "O", "O", "O", "O", "O", "Si", "Si", "Si", "Si", "O", "O", "O", "O", "Si", "Si", "Si", "Si", "O", "O", "O", "O", "O", "O", "O", "O", "Si", "Si", "Si", "Si", "O", "O", "O", "O", "Si", "Si", "Si", "Si", "O", "O", "O", "O", "H", "H", "H", "H", "H", "H", "H", "H", "F", "F", "F", "F", "F", "F", "F", "F"], "positions": [[7.535, 10.621, 3.332], [5.86, 1.102, 3.332], [11.262, 7.448, 3.332], [2.133, 4.275, 3.332], [8.264, 12.061, 3.355], [6.589, 2.542, 3.355], [-0.866, 8.888, 3.355], [2.862, 5.715, 3.355], [9.266, 0.518, 3.774], [5.539, 3.691, 3.774], [10.942, 10.037, 3.774], [1.812, 6.864, 3.774], [3.929, 9.813, 3.843], [2.254, 0.294, 3.843], [7.656, 6.64, 3.843], [11.383, 3.467, 3.843], [5.402, 9.162, 3.898], [1.675, 12.335, 3.898], [9.129, 5.989, 3.898], [0.0, 2.816, 3.898], [4.058, 11.358, 4.29], [2.383, 1.84, 4.29], [7.785, 8.186, 4.29], [11.512, 5.013, 4.29], [6.907, 9.536, 4.345], [5.232, 0.017, 4.345], [10.634, 6.363, 4.345], [1.505, 3.19, 4.345], [9.48, 12.096, 4.414], [7.806, 2.577, 4.414], [0.351, 8.923, 4.414], [4.078, 5.75, 4.414], [9.104, 1.719, 4.848], [5.376, 4.892, 4.848], [10.778, 11.238, 4.848], [1.649, 8.065, 4.848], [2.952, 9.021, 4.866], [-0.775, 12.194, 4.866], [6.68, 5.848, 4.866], [10.407, 2.675, 4.866], [6.927, 10.151, 5.842], [5.252, 0.632, 5.842], [10.654, 6.978, 5.842], [1.525, 3.805, 5.842], [8.911, 1.137, 6.343], [5.183, 4.31, 6.343], [10.585, 10.656, 6.343], [1.456, 7.483, 6.343], [5.642, 8.456, 7.355], [1.915, 11.628, 7.355], [9.368, 5.283, 7.354], [0.239, 2.109, 7.354], [6.388, 9.889, 7.339], [4.713, 0.369, 7.339], [10.115, 6.715, 7.339], [0.985, 3.542, 7.339], [5.351, 11.046, 7.769], [3.676, 1.527, 7.768], [9.078, 7.873, 7.769], [-0.052, 4.7, 7.768], [9.51, 1.283, 7.84], [5.782, 4.456, 7.84], [-1.671, 10.801, 7.839], [2.055, 7.628, 7.839], [10.981, 0.626, 7.92], [7.252, 3.798, 7.92], [-0.201, 10.144, 7.919], [3.526, 6.971, 7.919], [2.195, 9.178, 8.269], [-1.532, 12.352, 8.267], [5.922, 6.006, 8.268], [9.649, 2.833, 8.267], [5.033, 7.341, 8.342], [1.306, 10.514, 8.342], [8.76, 4.168, 8.341], [12.488, 0.995, 8.341], [7.604, 9.926, 8.399], [5.929, 0.407, 8.399], [11.33, 6.752, 8.399], [2.201, 3.579, 8.399], [5.178, 12.255, 8.824], [3.503, 2.736, 8.824], [8.905, 9.082, 8.824], [-0.224, 5.908, 8.823], [8.53, 0.507, 8.854], [4.802, 3.68, 8.854], [10.206, 10.026, 8.853], [1.076, 6.852, 8.853], [8.755, 12.333, 2.0], [7.08, 2.814, 2.0], [-0.375, 9.16, 2.0], [3.353, 5.987, 2.0], [3.405, 9.703, 2.474], [1.73, 0.184, 2.474], [7.132, 6.53, 2.474], [10.859, 3.357, 2.474], [5.067, 7.907, 9.816], [1.34, 11.08, 9.816], [8.796, 4.734, 9.816], [12.526, 1.561, 9.815], [4.957, 11.688, 10.276], [3.282, 2.167, 10.275], [8.684, 8.515, 10.275], [-0.445, 5.34, 10.275]], "held_atoms": [0, 1, 2, 3, 4, 5, 6, 7, 8, 9, 10, 11, 12, 13, 14, 15, 16, 17, 18, 19, 20, 21, 22, 23, 24, 25, 26, 27, 28, 29, 30, 31, 88, 89, 90, 91, 92, 93, 94, 95], "kicked_atoms": [60], "direction_of_the_kick": [0, 0, 1], "moves_of_over_0.2_Å_by_the_end_of_the_trial_at_32.23_eV": {"O 42": [-0.14, -0.2, 0.05], "O 43": [-0.1, -0.17, 0.05], "O 44": [-0.28, 0.11, -0.05], "O 50": [0.31, -0.4, 0.35], "O 51": [-0.43, 0.06, 0.26], "Si 54": [-0.05, -0.22, 0.08], "O 56": [0.44, 0.29, 0.48], "Si 60": [1.18, 0.66, 5.9], "O 64": [-0.14, 0.08, 1.07], "O 65": [0.16, -0.13, 0.11], "O 69": [-0.45, 0.06, 0.02], "O 71": [-0.12, 0.14, 1.44], "Si 74": [0.03, -0.09, 0.51], "Si 75": [-0.12, 0.15, 0.48], "O 77": [0.14, -0.05, 0.18], "Si 80": [-0.04, 0.0, 0.53], "O 84": [-0.71, -0.43, 1.81], "F 98": [-0.38, 0.53, 0.08], "F 99": [0.68, 0.22, 0.26], "F 100": [-0.6, -0.49, -0.07]}}, "run_times": ["r²SCAN relaxation in VASP (104 atoms): 497 s on 32 vCPUs (AMD EPYC).", "single point in VASP (r²SCAN), 6 runs (103 to 104 atoms): 70 to 1,522 s each on 32 vCPUs (AMD EPYC, Intel Xeon).", "single points of a free atom or molecule in VASP, in several spin states (r²SCAN) (1 atoms): 33 s on 16 vCPUs (AMD EPYC).", "a leg of a r²SCAN trajectory in VASP, 15 runs (104 atoms): 2,509 to 8,190 s each on 32 vCPUs (AMD EPYC, Intel Xeon).", "single points in VASP (r²SCAN, r²SCAN+rVV10, PBEsol, RPBE), 2 runs (103 to 104 atoms): 120 to 963 s each on 32 vCPUs (AMD EPYC).", "single points of a free atom or molecule in VASP, in several spin states (r²SCAN, r²SCAN+rVV10, PBEsol, RPBE) (1 atoms): 51 s on 16 vCPUs (AMD EPYC).", "r²SCAN single point in VASP, with Bader's charges by critic2 (104 atoms): 110 s on 32 vCPUs (AMD EPYC).", "single points in VASP (r²SCAN, HSE06), 2 runs (103 to 104 atoms): 410 to 2,193 s each on 32 vCPUs (AMD EPYC).", "single points of a free atom or molecule in VASP, in several spin states (r²SCAN, HSE06) (1 atoms): 46 s on 16 vCPUs (AMD EPYC)."]}